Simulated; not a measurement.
{"formula": "SrBiO3", "space_group": "C2/c", "property": "point defect", "of": {"defect": "N on O's site", "site": ["O", "8f", 0.1759, 0.027, 0.3736]}, "method": {"name": "HSE06 supercell at one k-point, with the atoms held where r²SCAN left them after a search in PBEsol, and corrected for its size", "program": "VASP 6.6.1, with our DFT code for the band gap and the permittivities, and pydefect 0.10.1 for the correction"}, "notes": ["Only the nearest neighbours are listed, so longer bonds may be left out."], "caution": "Some of these results are doubtful; see the notes after them.", "structure": {"cell": {"a": 10.582, "b": 6.047, "c": 10.328, "beta": 109.21}, "sites": [["Sr", "8f", 0.1371, 0.2038, 0.6311], ["Bi", "4c", 0.25, 0.25, 0], ["Bi", "4e", 0, 0.276, 0.25], ["O", "8f", 0.0786, 0.2313, 0.0647], ["O", "8f", 0.1523, 0.4587, 0.8309], ["O", "8f", 0.1759, 0.027, 0.3736]], "relaxed_in": "r²SCAN", "starting_structure": "a calculated one from the Alexandria database"}, "values": {"host_band_gap_eV": 1.38, "stable_charges": null, "transition_levels": [{"charges": "+1/-1", "above_valence_band_eV": null, "below_conduction_band_eV": null}]}, "ground_state": {"method": "r²SCAN", "program": "our DFT code", "energy_above_hull_meV_per_atom": 14, "magnetic_order": "none"}, "notes_on_the_results": {"notes": ["Charges from +1 to −1 were calculated, in a supercell of 60 atoms whose images lie 10.3 Å apart. There, at one mean-value k-point, away from Γ, VASP relaxed ten defect structures with PBEsol, and then, with r²SCAN, the best at each charge that the defect held. A relaxation stops, often at its first step in the second functional, once it is predicted to gain under 4 meV more in the first or 8 meV in the second, and that gain is counted. One that runs out of steps may have up to 50 meV left. The size correction (after Kumagai and Oba) uses a static permittivity of 23 to 31 by axis. Of three sites it is on the one that is lowest at a charge of −1, by 0.04 and 0.08 eV in PBEsol. Its other charges were started only there, and on another site its levels may differ.", "VASP then ran HSE06 on two of the defect's structures and on the perfect cell, with the atoms held. Those are the states that were stable in r²SCAN or might become so, and the hybrid hasn't tested any other charge. The valence-band top is the perfect cell's highest level, moved by r²SCAN's step from its k-point to the true top, and the gap of 1.4 eV is HSE06's by our DFT code. These values leave out spin–orbit coupling, which narrows the ground state's gap by 0.07 eV.", "As the Fermi level rises through the gap, the defect's charge seems to go from +1 to −1. (+1/−1) isn't settled: at a charge of 0, its hole might trap itself in so polar a crystal, and no distortion that would trap it was calculated. Whatever that state's energy, the charges +1 and −1 cross 0.66 eV above the valence-band top and 0.72 eV below the conduction-band bottom, so the acceptor level is at least that deep. The charge of +1 may not be stable at all, since the state at a charge of 0 may lie lower.", "Counting from the valence-band top, the study from r²SCAN's energies, in the same gap, has (+1/−1) unsettled at 0.86 eV.", "At a charge of −1, it has 2 Bi at 2.11 to 2.25 Å, where O had 2 Bi at 2.11 to 2.41 Å. At a charge of +1, it has 2 Bi at 2.17 Å and 1 Sr at 2.62 Å, where O had 2 Bi at 2.11 to 2.41 Å and 1 Sr at 2.58 Å.", "Not every starting structure settled in the search for a distortion that traps an electron at a charge of +1, so a lower state at a charge of 0 may have been missed.", "The remaining notes are on the crystal's structure and ground state.", "The crystal lies 14 meV per atom above another structure of this formula, a measured one (COD 1008815) in space group P2_1/c.", "At its size, the gap in r²SCAN is typically 20 to 40% too narrow, by our tests, and can be under half the real one."], "on_the_method": {"known_error": "Only two deep acceptors' levels were checked, which were 0.06 and 0.13 eV deeper than measured."}}, "run_times": {"this_property": ["Our DFT code, r²SCAN single point (20 atoms, 32 k-points): 10 s on 4 vCPUs (AMD EPYC).", "Our DFT code, HSE06 single point with band energies (20 atoms, 64 k-points, bands at 2 k-points): 3.6 min on 16 vCPUs (Intel Xeon).", "Our DFT code, r²SCAN single point with band energies (20 atoms, 64 k-points, bands at 4 k-points): 13 s on 4 vCPUs (AMD EPYC).", "Our DFT code, r²SCAN DFPT Γ-point phonons, permittivity and Born charges with their ground state (20 atoms, 72 k-points, further k-points of its own for the field's response): 2.0 min on 16 vCPUs (AMD EPYC).", "pydefect, finite-size charge corrections, 12 runs: 2 to 3 s each on 4 vCPUs, summing to 28 s.", "Its runs, timed or not, include those on the perfect crystal, and the semilocal search for the defect's structures."]}}